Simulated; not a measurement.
{"formula": "YSc3O6", "space_group": "Ia-3", "property": "surface energy and band edges", "of": {"face": "(1 1 0)", "terminations": ["O, with ScO at 0.11 Å, O at 0.21 Å and 2 Y at 0.33 Å beneath it as cut", "ScO, with O at 0.10 Å and Sc2O2 at 0.21 Å beneath it as cut"]}, "method": {"name": "r²SCAN on a slab, with HSE06 for the band edges that are marked so", "program": "dft", "known_error": "In our tests on ten faces, ionisation energies were on average 0.4 eV off in HSE06 and 0.8 in r²SCAN, and up to 1.1 and 1.7 too low (MgO), and seven faces' affinities 0.3 and 0.4 eV off on average, and up to 0.9 and 1.2; the surface energy is untested."}, "notes": ["The band edges are the crystal's own, and leave out the face's states in the gap, which either side may hold.", "The cut breaks 12.6 Sc–O (2.08 to 2.24 Å) and 4.2 Y–O (2.24 Å) bonds per nm², for the two new faces together.", "The slab's two sides differ, so its energy and stress are their means, and any pair of numbers is in the order of the terminations.", "The slab is bare and stoichiometric. A learned potential (PET-OMat) chose its cut and starting positions, from which r²SCAN relaxed it, with its middle held. A reconstruction may have been missed.", "The remaining notes are on the crystal's structure and ground state.", "The gap in r²SCAN is typically 20 to 30% too narrow, by our tests."], "caution": "Some of these results are doubtful; see the notes after them.", "structure": {"cell": {"a": 10.032}, "sites": [["Y", "8a", 0, 0, 0], ["Sc", "24d", 0.2804, 0, 0.25], ["O", "48e", 0.1022, 0.1484, 0.6318]], "relaxed_in": "r²SCAN", "starting_structure": "an ordered model of a disordered alloy, made by putting other elements into a structure from the Materials Project or the Crystallography Open Database and relaxing it with the learned potential PET-OMat", "slab": {"atoms": 120, "thickness_A": 21.3, "surface_cell": {"a": 8.69, "b": 8.69, "gamma": 109.5}}}, "values": {"mean_surface_energy_J_per_m2": 1.39, "ionisation_energy_eV": [5.21, 5.84], "electron_affinity_eV": [1.03, 1.66], "ionisation_energy_hse06_eV": [5.88, 6.51], "electron_affinity_hse06_eV": [0.47, 1.1], "filled_surface_states_above_valence_top_eV": 0.2, "empty_surface_states_below_conduction_bottom_eV": 0.13, "mean_tensile_surface_stress_averaged_over_directions_N_per_m": 0.6, "outer_atoms_move_out_from_slab_middle_A": [{"O": -0.08}, {"O": -0.05, "Sc": -0.23}]}, "ground_state": {"method": "r²SCAN", "program": "dft", "energy_above_hull_meV_per_atom": 33, "magnetic_order": "none"}, "notes_on_the_results": {"notes": ["The lowest of the face's empty states lies only 1.16 eV under the lower of the two vacuum levels. If it's on that side, it may reach well outside the face."]}, "run_times": {"this_property": ["The learned potential PET-OMat, first guess at the structure, which DFT may not use (40 atoms): 13 s on 4 vCPUs (AMD EPYC).", "The learned potential PET-OMat, screening and relaxations of candidate slabs, 5 runs: from 11 s (at most 128 atoms) to 11 min (at most 200 atoms, 6 faces) on 16 vCPUs, summing to 20 min.", "r²SCAN relaxation in a fixed cell, 8 runs (cell with vacuum): from 34 s (80 atoms, 4 k-points, 5 steps) to 5.6 min (320 atoms, 2 k-points, 5 steps) on 16 vCPUs (AMD EPYC), summing to 20 min.", "r²SCAN single point, 15 runs: from 17 s (160 atoms, 1 k-point, cell with vacuum) to 2.8 min (320 atoms, 2 k-points, cell with vacuum) on 16 vCPUs (AMD EPYC), summing to 18 min.", "r²SCAN single point (40 atoms, 36 k-points): 37 s on 4 vCPUs (AMD EPYC).", "r²SCAN single point with band energies, 4 runs (cell with vacuum): from 3.0 min (240 atoms, 4 k-points, bands at 6 k-points) to 6.9 min (320 atoms, 2 k-points, bands at 9 k-points) on 16 vCPUs (AMD EPYC), summing to 19 min.", "r²SCAN single point with band energies (40 atoms, 3×3×3 k-mesh, bands at 1 k-point): 10 s on 4 vCPUs (AMD EPYC).", "HSE06 single point with band energies (40 atoms, 3×3×3 k-mesh, bands at 1 k-point): 53 s on 16 vCPUs (Intel Xeon).", "HSE06 single point, 2 runs (cell with vacuum): 17 min (160 atoms, 1 k-point) and 51 min (80 atoms, 4 k-points) on 16 vCPUs (AMD EPYC).", "HSE06 single point, out of memory, 2 runs (200 atoms, 2 k-points, cell with vacuum): 73 to 89 s each on 16 vCPUs (AMD EPYC).", "Together these used 40 vCPU-hours.", "These runs were for 4 cuts of its faces together."]}}